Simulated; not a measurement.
{"formula": "EuAg4Sb2", "space_group": "R-3m", "property": "magnetic ordering temperature, exchange couplings and magnons", "method": {"name": "r²SCAN+U (U = 5.4 eV on Eu) linear response, with a classical Monte Carlo", "program": "The DFT code and UppASD 6.0.2"}, "notes": ["These values belong to the calculated collinear order, which may well not be the real one, and another order would have others.", "The spins are turned slightly, with all the electrons free to relax, and the energy is mapped on E = −Σ J e·e over pairs of unit vectors, so a positive J favours parallel spins.", "The model leaves out anisotropy, which can hold a collinear order against a small gain.", "The Curie–Weiss temperature is much rougher than an ordering temperature, and can have the wrong sign where couplings compete.", "A coupling's neighbours are the number of such pairs that an atom of its first site has, on average.", "The values leave out spin–orbit coupling.", "The remaining notes are on the crystal's structure and ground state.", "r²SCAN puts Eu's filled 4f levels too high, which narrows the gap of a compound of divalent Eu or closes it, and its volume can be 5% too small.", "r²SCAN can choose the wrong magnetic order in a metal."], "caution": "Some of these results are doubtful; see the notes after them.", "values": {"curie_temperature_K": null, "mean_field_temperature_K": null, "curie_weiss_temperature_K": 6.3, "model_keeps_the_order": false, "magnon_bandwidth_meV": null, "mean_spins_with_what_they_induce_μB": {"Eu": 7.05}, "chief_couplings": [{"pair": "Eu–Eu", "distance_Å": 4.72, "neighbours": 6, "J_meV": 0.26}, {"pair": "Eu–Eu", "distance_Å": 8.69, "neighbours": 6, "J_meV": 0.03}, {"pair": "Eu–Eu", "distance_Å": 9.44, "neighbours": 6, "J_meV": -0.13}, {"pair": "Eu–Eu", "distance_Å": 9.89, "neighbours": 6, "J_meV": 0.04}, {"pair": "Eu–Eu", "distance_Å": 10.96, "neighbours": 12, "J_meV": 0.09}, {"pair": "Eu–Eu", "distance_Å": 12.83, "neighbours": 12, "J_meV": 0.03}]}, "structure": {"cell": {"a": 4.72, "c": 24.763}, "sites": [["Eu", "3a", 0, 0, 0], ["Ag", "6c", 0, 0, 0.1439], ["Ag", "6c", 0, 0, 0.435], ["Sb", "6c", 0, 0, 0.2585]], "relaxed_in": "r²SCAN", "starting_structure": "a measured one from the Crystallography Open Database"}, "measured": ["The measured magnetic order is antiferromagnetic, at 2 K, by magnetisation and heat capacity, on a single crystal (Malick et al., arXiv:2406.18252, 2024).", "The measured Néel temperature is about 10.5 K, from magnetisation, resistivity and heat capacity, on a single crystal (Malick et al., arXiv:2406.18252, 2024).", "A real order can be non-collinear, or repeat over a longer distance than any of the few arrangements that are calculated."], "ground_state": {"method": "r²SCAN", "program": "dft", "energy_above_hull_meV_per_atom": 4, "magnetic_order": "ferromagnetic"}, "notes_on_the_results": {"notes": ["Europium's couplings are weak, so they can be sensitive to the PAW data, to the U, and to the orbitals on which that acts, which here are orthogonalised pseudo-atomic ones.", "In this calculation it is a metal.", "All of one atom's couplings add up to: Eu +1.61 meV. The model fades them out between 12 and 24 Å, and each sum is of the faded ones, though the chief couplings are given whole. Couplings that aren't listed change these sums markedly.", "Cooled in UppASD, the model ends in a spiral with a period of about 31 Å, 0.24 meV per spin below this order. That gain is 23.0% of the cooled state's energy. In that state the Eu–Eu pairs at 9.44 Å that are parallel in this order have a mean cosine of +0.26, and the Eu–Eu pairs at 10.96 Å that are parallel in this order have a mean cosine of +0.52.", "In a classical Monte Carlo (UppASD) the cooled state orders at 5.3 K, against 8.0 K in mean field. Since that state isn't the collinear order that was calculated, neither of its temperatures is given as a value. Couplings from small turns may not hold so far from the calculated order, so they suggest only that turning some spins would lower it.", "The response is on a k-mesh of 648 points, with a smearing of 0.1 eV.", "A metal's distant couplings converge slowly. In our test on 142 metals of up to 16 atoms, by the force theorem, a k-mesh 1.5 times as fine, with the couplings faded out by 36 Å, changed the mean-field temperature by a median 1%. It changed those stiffnesses and magnon speeds that we would give as values by a median 3%, and one in ten by over 14%, and it reversed the order's stability against small turns in 9 of the metals.", "The remaining notes are on the crystal's structure and ground state.", "Spin–orbit coupling takes the ground state's density of states at the Fermi level from 0.24 to 0.29 per eV per atom."]}, "run_times": {"this_property": ["r²SCAN+U single point (7 atoms, 108 k-points, spin-polarised, light settings): 12 s on 4 vCPUs (AMD EPYC).", "r²SCAN+U single point with exchange couplings (7 atoms, 648 k-points, spin-polarised): 9.9 min on 8 vCPUs (Intel Xeon).", "UppASD, classical Heisenberg Monte Carlo temperature scan with the model's ground state (1 spin and 177 couplings per cell, supercells of some thousands of spins): 4.5 min on 2 vCPUs (AMD EPYC).", "Together these used 89 vCPU-minutes."]}}